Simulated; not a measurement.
{"material": "TaB on AlGaAs₂(110)", "family": "metallic compounds on III–V and II–VI semiconductors", "design": {"semiconductor": "AlGaAs2", "face": "(110)", "contact": "TaB"}, "name": "TaB on AlGaAs₂(110)", "semiconductor": "AlGaAs2", "semiconductor_face": "(110)", "contact": "TaB", "contact_structure": "relaxed from COD 2310099", "contact_space_group": "Cmcm", "spin": "none, so any magnetic order is left out", "terminating_element": null, "segregated_element": null, "method": "Periodic cells of alternating semiconductor and contact, each with two interfaces and its own orientation of the contact, which takes the strain. The learned potential PET-MAD chose each cell's endings and arrangement. Our DFT code then relaxed all but the semiconductor's middle in r²SCAN (PAW, 480 eV). A barrier joins r²SCAN's Fermi level to the bulk's HSE06 band edges through the electrostatic potential in that middle, with spin–orbit coupling in the valence edge. It and the interface energy are means of the cell's two interfaces. The interface energy is against the bulk semiconductor and the strained contact, whose strain energy is the learned potential's, at the chemical potentials given, which are in the middle of any range that is left free, and against the pure element for any added atoms. That with no reservoir has each cell at the potentials that favour it least, of those that the two crystals allow with the difference between the two mixed elements held as given. A relaxation has settled once its forces are under 0.12 eV/Å and the next step promises under 0.03 eV, or once they are under 0.35 eV/Å and two steps have gained under 0.03 eV.", "check_against_measurements": {"summary": "This method failed its comparison with measurements on such contacts. Against 47 published barriers of cleanly laid contacts on III–V crystals, nearly all pure metals and two on an antimony-covered face, it was 0.30 eV off (root mean square), and 0.19 eV too low on average. The difference between two contacts on one crystal was 0.22 eV off, which is worse than the 0.17 eV of predicting none, though the difference between two semiconductors under one metal did beat that. These compounds, the ordered alloys and interface energies are unchecked. So these values are this method's, and aren't known to be a real contact's.", "properties": {}}, "notes": ["arsenic's chemical potential is against its layers as r²SCAN relaxed them, which lie much further apart than in grey arsenic", "every interface is clean and at 0 K; the search lets the outer 3 to 4 Å of each crystal mix, which for a reactive metal can take up most or all of the contact, as that may be only 11 Å thick", "the search is short and can miss the lowest arrangement, and the barriers have no image lowering or band bending", "the k-mesh is shifted to leave out the zone's centre, so states at a band's very edge aren't sampled; a negative barrier means that the Fermi level lies in the band, and its size is rough", "VASP supplied the band edges' small steps from the k-mesh to the true extrema, and the spin–orbit shift", "the two mixed elements' chemical potentials differ as the energies of formation of AlAs and GaAs do, or as nearly as the contact allows", "AlGaAs₂ is an ordered crystal, which stands for the alloy with equal parts", "a parent compound's calculated gap is 0.2 to 0.4 eV too narrow, so this crystal's is probably narrower than the real alloy's"], "caution": "Some of these results are doubtful; see the notes after them.", "electron_barrier_eV": 0.8, "hole_barrier_eV": 0.94, "hse06_band_gap_eV": 1.74, "interface_energy_J_per_m2": 1.95, "interface_energy_with_no_reservoir_J_per_m2": 2.57, "values_are": "means over the cells", "cells_without_a_result": 0, "barrier_standard_error_eV": 0.18, "barrier_standard_error_is": "from these cells' scatter", "chemical_potentials_against_the_elements_eV": {"Al": -0.79, "Ga": -0.45, "As": -0.45, "Ta": -0.88, "B": -0.88}, "cells": [{"contact_face": "(010)", "contact_strains_percent": [-0.1, -2.2], "area_angstrom2": 91.0, "formula": "Al27As55B54Ga24Ta54", "electron_barrier_eV": 0.61, "hole_barrier_eV": 1.13, "interface_energy_J_per_m2": 2.09, "rough_electron_barriers_at_the_semiconductors_upper_and_lower_faces_from_the_field_in_its_middle_eV": [0.56, 0.66], "k_mesh": [4, 4, 1], "largest_force_eV_per_angstrom": 0.29, "relaxation_settled": false, "thickest_mixed_layer_angstrom": 0.0, "contact_atoms": 108, "contact_atoms_over_3.6_angstrom_from_the_semiconductors": 72, "structure_from_the_learned_potential": {"lattice_angstrom": [[8.029, 5.667, 0.0], [-8.029, 5.667, 0.0], [4.96, -1.367, 39.566]], "species": ["Ta", "Ta", "Ta", "Ta", "Ta", "Ta", "Ta", "Ta", "Ta", "B", "B", "B", "B", "B", "B", "B", "B", "B", "B", "B", "B", "B", "B", "B", "B", "B", "B", "Ta", "Ta", "Ta", "Ta", "Ta", "Ta", "Ta", "Ta", "Ta", "As", "As", "As", "Al", "As", "Al", "Al", "As", "As", "As", "As", "As", "As", "Ga", "Ga", "Ga", "Ga", "Al", "Al", "Al", "Al", "As", "As", "As", "As", "Ga", "As", "Ga", "As", "Ga", "As", "Ga", "As", "Al", "Al", "Al", "Al", "As", "As", "As", "As", "Ga", "As", "Ga", "As", "Ga", "As", "Ga", "As", "Al", "Al", "Al", "Al", "As", "As", "As", "As", "Ga", "As", "Ga", "As", "Ga", "As", "Ga", "As", "Al", "Al", "Al", "Al", "As", "As", "As", "As", "Ga", "As", "Ga", "As", "Ga", "As", "Ga", "As", "As", "As", "As", "Al", "Al", "As", "Al", "Al", "Ga", "Ga", "Ga", "Ga", "As", "As", "As", "As", "As", "As", "Al", "As", "Al", "Al", "Al", "As", "As", "Ta", "Ta", "Ta", "Ta", "Ta", "Ta", "Ta", "Ta", "Ta", "B", "B", "B", "B", "B", "B", "B", "B", "B", "B", "B", "B", "B", "B", "B", "B", "B", "B", "Ta", "Ta", "Ta", "Ta", "Ta", "Ta", "Ta", "Ta", "Ta", "Ta", "Ta", "Ta", "Ta", "Ta", "Ta", "Ta", "Ta", "Ta", "B", "B", "B", "B", "B", "B", "B", "B", "B", "B", "B", "B", "B", "B", "B", "B", "B", "B", "Ta", "Ta", "Ta", "Ta", "Ta", "Ta", "Ta", "Ta", "Ta"], "cartesian_positions_angstrom": [[-2.15, 5.068, -16.695], [-1.258, 9.462, -16.691], [2.312, 4.432, -16.69], [-6.604, 5.692, -16.691], [3.195, 8.843, -16.69], [4.997, 6.328, -16.683], [-0.372, 2.544, -16.667], [0.532, 6.954, -16.667], [-3.931, 7.58, -16.661], [-2.595, 2.864, -15.927], [4.554, 4.125, -15.918], [7.205, 5.993, -15.924], [2.765, 6.647, -15.908], [-1.7, 7.266, -15.9], [0.08, 4.741, -15.895], [0.972, 9.146, -15.9], [-4.381, 5.384, -15.895], [1.868, 2.231, -15.883], [0.081, 10.402, -15.022], [-3.493, 4.119, -15.018], [3.672, 5.394, -15.019], [-0.803, 6.012, -14.998], [-2.596, 8.525, -14.971], [0.961, 3.481, -14.954], [-1.711, 1.596, -14.919], [1.864, 7.894, -14.901], [-5.262, 6.645, -14.892], [0.506, 1.228, -14.166], [1.46, 5.659, -14.133], [4.097, 7.636, -14.128], [3.22, 3.235, -14.114], [-5.729, 4.446, -14.103], [-1.3, 3.838, -14.096], [-3.005, 6.286, -14.089], [5.903, 5.034, -14.089], [-0.391, 8.216, -14.065], [-0.624, 5.93, -12.523], [-2.634, 8.416, -12.541], [0.995, 3.312, -12.518], [-1.724, 1.646, -12.489], [3.68, 5.5, -12.492], [-5.345, 6.704, -12.456], [1.892, 7.912, -12.433], [0.127, 10.431, -12.375], [-3.664, 4.305, -12.282], [6.111, 7.04, -10.054], [1.946, 7.276, -10.04], [-5.903, 6.895, -10.026], [-2.181, 7.272, -10.001], [3.953, 5.838, -9.988], [0.058, 11.243, -9.954], [-0.139, 5.976, -9.921], [-3.878, 5.514, -9.916], [2.029, 2.821, -8.084], [-1.929, 2.804, -8.043], [-2.086, 8.542, -7.969], [1.994, 8.541, -7.972], [0.022, 4.268, -8.125], [3.968, 4.302, -8.074], [-0.029, 9.866, -7.976], [-3.957, 4.139, -7.953], [-4.015, 5.667, -6.022], [2.007, 7.089, -6.022], [8.029, 5.667, -6.022], [-2.007, 7.089, -6.022], [0.0, 5.667, -6.022], [-2.007, 1.422, -6.022], [4.015, 5.667, -6.022], [2.007, 1.422, -6.022], [2.007, 8.5, -4.015], [-2.007, 8.5, -4.015], [-2.007, 2.833, -4.015], [2.007, 2.833, -4.015], [-4.015, 4.245, -4.015], [0.0, 9.911, -4.015], [0.0, 4.245, -4.015], [4.015, 4.245, -4.015], [-4.015, 5.667, -2.007], [2.007, 7.089, -2.007], [8.029, 5.667, -2.007], [-2.007, 7.089, -2.007], [0.0, 5.667, -2.007], [-2.007, 1.422, -2.007], [4.015, 5.667, -2.007], [2.007, 1.422, -2.007], [2.007, 8.5, 0.0], [-2.007, 8.5, 0.0], [-2.007, 2.833, 0.0], [2.007, 2.833, 0.0], [-4.015, 4.245, 0.0], [0.0, 9.911, 0.0], [0.0, 4.245, 0.0], [4.015, 4.245, 0.0], [-4.015, 5.667, 2.007], [2.007, 7.089, 2.007], [8.029, 5.667, 2.007], [-2.007, 7.089, 2.007], [0.0, 5.667, 2.007], [-2.007, 1.422, 2.007], [4.015, 5.667, 2.007], [2.007, 1.422, 2.007], [2.007, 8.5, 4.015], [-2.007, 8.5, 4.015], [-2.007, 2.833, 4.015], [2.007, 2.833, 4.015], [-4.015, 4.245, 4.015], [0.0, 9.911, 4.015], [0.0, 4.245, 4.015], [4.015, 4.245, 4.015], [-4.015, 5.667, 6.022], [2.007, 7.089, 6.022], [8.029, 5.667, 6.022], [-2.007, 7.089, 6.022], [0.0, 5.667, 6.022], [-2.007, 1.422, 6.022], [4.015, 5.667, 6.022], [2.007, 1.422, 6.022], [0.063, 4.144, 7.959], [-4.032, 4.182, 7.962], [-0.066, 9.953, 8.047], [1.924, 8.572, 7.939], [-2.006, 2.858, 7.979], [4.023, 4.294, 8.152], [2.09, 2.804, 8.045], [-2.01, 8.477, 8.093], [0.106, 5.499, 9.934], [-3.957, 5.53, 9.95], [-0.044, 11.453, 9.969], [3.867, 5.991, 9.973], [1.798, 7.306, 9.978], [-5.924, 7.0, 10.031], [-1.918, 6.878, 10.043], [5.986, 7.238, 10.04], [0.357, 4.218, 12.262], [-3.888, 4.638, 12.334], [1.439, 8.254, 12.338], [-0.192, 10.92, 12.42], [-1.211, 6.672, 12.436], [-2.076, 2.164, 12.432], [-5.69, 7.192, 12.472], [3.36, 5.917, 12.514], [-2.987, 8.902, 12.536], [2.759, 3.74, 14.075], [-1.683, 4.36, 14.086], [-6.076, 4.923, 14.091], [5.535, 5.562, 14.093], [3.695, 8.132, 14.096], [1.039, 6.169, 14.101], [0.126, 1.824, 14.102], [-0.738, 8.789, 14.113], [-3.452, 6.778, 14.138], [-2.101, 2.126, 14.896], [-5.674, 7.152, 14.903], [-1.202, 6.538, 14.905], [1.476, 8.41, 14.924], [-3.0, 9.042, 14.935], [3.263, 5.907, 14.991], [0.564, 4.007, 15.002], [-0.291, 10.949, 15.011], [-3.884, 4.631, 15.026], [4.149, 4.638, 15.872], [-2.097, 7.789, 15.877], [6.828, 6.536, 15.894], [2.367, 7.158, 15.898], [1.468, 2.752, 15.9], [-0.321, 5.272, 15.899], [-2.987, 3.378, 15.908], [0.594, 9.682, 15.916], [-4.785, 5.89, 15.92], [-4.335, 8.105, 16.647], [4.603, 6.843, 16.661], [0.136, 7.472, 16.661], [-0.768, 3.065, 16.674], [-6.996, 6.22, 16.675], [-1.653, 9.993, 16.677], [1.917, 4.955, 16.686], [-2.538, 5.587, 16.688], [2.806, 9.353, 16.691], [6.826, 6.53, 18.517], [4.15, 4.639, 18.514], [1.472, 2.752, 18.516], [-2.988, 3.38, 18.522], [2.366, 7.157, 18.518], [-0.312, 5.272, 18.52], [-4.771, 5.902, 18.518], [0.58, 9.676, 18.519], [-2.097, 7.79, 18.512], [4.595, 6.842, 19.264], [1.919, 4.956, 19.266], [-0.757, 3.067, 19.265], [2.811, 9.362, 19.266], [0.134, 7.473, 19.265], [-2.542, 5.587, 19.267], [-7.003, 6.215, 19.264], [-1.65, 9.992, 19.265], [-4.326, 8.104, 19.263], [5.487, 5.583, 20.291], [2.812, 3.696, 20.289], [0.135, 1.808, 20.292], [3.703, 8.102, 20.294], [1.026, 6.215, 20.295], [-1.65, 4.326, 20.293], [-6.111, 4.955, 20.292], [-0.758, 8.732, 20.291], [-3.433, 6.845, 20.293], [3.257, 5.898, 21.04], [0.58, 4.013, 21.037], [-2.096, 2.12, 21.037], [1.473, 8.417, 21.041], [-1.205, 6.53, 21.046], [-3.879, 4.641, 21.039], [-0.312, 10.937, 21.04], [-2.988, 9.048, 21.04], [-5.666, 7.161, 21.038]]}, "structure_relaxed_in_r2scan": {"lattice_angstrom": [[8.029, 5.667, 0.0], [-8.029, 5.667, 0.0], [4.884, -1.316, 39.596]], "species": ["Ta", "Ta", "Ta", "Ta", "Ta", "Ta", "Ta", "Ta", "Ta", "B", "B", "B", "B", "B", "B", "B", "B", "B", "B", "B", "B", "B", "B", "B", "B", "B", "B", "Ta", "Ta", "Ta", "Ta", "Ta", "Ta", "Ta", "Ta", "Ta", "As", "As", "As", "Al", "As", "Al", "Al", "As", "As", "As", "As", "As", "As", "Ga", "Ga", "Ga", "Ga", "Al", "Al", "Al", "Al", "As", "As", "As", "As", "Ga", "As", "Ga", "As", "Ga", "As", "Ga", "As", "Al", "Al", "Al", "Al", "As", "As", "As", "As", "Ga", "As", "Ga", "As", "Ga", "As", "Ga", "As", "Al", "Al", "Al", "Al", "As", "As", "As", "As", "Ga", "As", "Ga", "As", "Ga", "As", "Ga", "As", "Al", "Al", "Al", "Al", "As", "As", "As", "As", "Ga", "As", "Ga", "As", "Ga", "As", "Ga", "As", "As", "As", "As", "Al", "Al", "As", "Al", "Al", "Ga", "Ga", "Ga", "Ga", "As", "As", "As", "As", "As", "As", "Al", "As", "Al", "Al", "Al", "As", "As", "Ta", "Ta", "Ta", "Ta", "Ta", "Ta", "Ta", "Ta", "Ta", "B", "B", "B", "B", "B", "B", "B", "B", "B", "B", "B", "B", "B", "B", "B", "B", "B", "B", "Ta", "Ta", "Ta", "Ta", "Ta", "Ta", "Ta", "Ta", "Ta", "Ta", "Ta", "Ta", "Ta", "Ta", "Ta", "Ta", "Ta", "Ta", "B", "B", "B", "B", "B", "B", "B", "B", "B", "B", "B", "B", "B", "B", "B", "B", "B", "B", "Ta", "Ta", "Ta", "Ta", "Ta", "Ta", "Ta", "Ta", "Ta"], "cartesian_positions_angstrom": [[-1.892, 4.776, -16.723], [-0.997, 9.175, -16.705], [2.575, 4.127, -16.73], [-6.336, 5.408, -16.676], [3.454, 8.562, -16.719], [5.261, 6.02, -16.729], [-0.093, 2.232, -16.714], [0.786, 6.676, -16.723], [-3.678, 7.282, -16.661], [-2.332, 2.555, -15.976], [4.803, 3.828, -15.957], [7.477, 5.707, -15.927], [3.017, 6.352, -15.988], [-1.438, 6.981, -15.953], [0.346, 4.458, -15.98], [1.234, 8.858, -15.932], [-4.107, 5.079, -15.856], [2.133, 1.943, -15.85], [0.344, 10.12, -15.007], [-3.216, 3.793, -14.966], [3.911, 5.092, -15.068], [-0.547, 5.733, -15.06], [-2.345, 8.236, -14.972], [1.233, 3.217, -14.962], [-1.439, 1.286, -14.981], [2.12, 7.599, -14.967], [-5.005, 6.346, -14.864], [0.74, 0.998, -14.077], [1.696, 5.402, -14.208], [4.359, 7.268, -14.223], [3.485, 2.961, -14.038], [-5.478, 4.123, -14.075], [-0.989, 3.512, -14.225], [-2.704, 6.006, -14.052], [6.145, 4.736, -14.08], [-0.133, 7.944, -14.078], [-0.377, 5.432, -12.535], [-2.332, 8.138, -12.483], [1.554, 2.644, -11.996], [-1.542, 1.622, -12.452], [3.86, 5.182, -12.52], [-5.022, 6.374, -12.446], [2.262, 7.682, -12.438], [0.255, 10.276, -12.386], [-3.726, 4.436, -11.986], [6.13, 6.94, -10.042], [1.998, 7.139, -10.058], [-6.031, 6.982, -9.854], [-2.086, 7.236, -9.964], [4.0, 5.691, -10.043], [0.068, 11.133, -9.983], [-0.097, 5.837, -10.06], [-3.953, 5.698, -9.876], [1.972, 2.894, -7.998], [-1.943, 2.788, -8.08], [-2.042, 8.553, -7.97], [2.037, 8.489, -8.027], [-0.022, 4.298, -8.101], [3.986, 4.27, -8.04], [0.023, 9.835, -7.95], [-3.968, 4.182, -7.985], [-4.015, 5.667, -6.022], [2.007, 7.089, -6.022], [8.029, 5.667, -6.022], [-2.007, 7.089, -6.022], [0.0, 5.667, -6.022], [-2.007, 1.422, -6.022], [4.015, 5.667, -6.022], [2.007, 1.422, -6.022], [2.007, 8.5, -4.015], [-2.007, 8.5, -4.015], [-2.007, 2.833, -4.015], [2.007, 2.833, -4.015], [-4.015, 4.245, -4.015], [0.0, 9.911, -4.015], [0.0, 4.245, -4.015], [4.015, 4.245, -4.015], [-4.015, 5.667, -2.007], [2.007, 7.089, -2.007], [8.029, 5.667, -2.007], [-2.007, 7.089, -2.007], [0.0, 5.667, -2.007], [-2.007, 1.422, -2.007], [4.015, 5.667, -2.007], [2.007, 1.422, -2.007], [2.007, 8.5, 0.0], [-2.007, 8.5, 0.0], [-2.007, 2.833, 0.0], [2.007, 2.833, 0.0], [-4.015, 4.245, 0.0], [0.0, 9.911, 0.0], [0.0, 4.245, 0.0], [4.015, 4.245, 0.0], [-4.015, 5.667, 2.007], [2.007, 7.089, 2.007], [8.029, 5.667, 2.007], [-2.007, 7.089, 2.007], [0.0, 5.667, 2.007], [-2.007, 1.422, 2.007], [4.015, 5.667, 2.007], [2.007, 1.422, 2.007], [2.007, 8.5, 4.015], [-2.007, 8.5, 4.015], [-2.007, 2.833, 4.015], [2.007, 2.833, 4.015], [-4.015, 4.245, 4.015], [0.0, 9.911, 4.015], [0.0, 4.245, 4.015], [4.015, 4.245, 4.015], [-4.015, 5.667, 6.022], [2.007, 7.089, 6.022], [8.029, 5.667, 6.022], [-2.007, 7.089, 6.022], [0.0, 5.667, 6.022], [-2.007, 1.422, 6.022], [4.015, 5.667, 6.022], [2.007, 1.422, 6.022], [0.042, 4.21, 8.006], [-3.992, 4.152, 7.93], [-0.058, 9.918, 8.013], [1.957, 8.567, 7.954], [-1.969, 2.818, 8.033], [3.963, 4.318, 8.117], [2.054, 2.789, 8.085], [-2.081, 8.548, 8.019], [0.039, 5.745, 9.899], [-3.967, 5.425, 9.972], [-0.027, 11.322, 10.011], [3.862, 5.87, 10.079], [1.896, 7.357, 10.015], [-5.93, 6.904, 10.033], [-2.075, 6.999, 9.916], [6.004, 7.106, 10.05], [0.263, 4.396, 11.961], [-3.787, 4.478, 12.369], [1.564, 8.089, 12.38], [-0.119, 10.734, 12.468], [-0.956, 6.416, 12.431], [-1.772, 1.954, 12.429], [-5.589, 7.208, 12.45], [3.566, 5.48, 12.549], [-2.592, 8.271, 12.057], [3.016, 3.463, 14.186], [-1.484, 4.08, 14.047], [-5.917, 4.714, 14.091], [5.699, 5.333, 14.153], [3.89, 7.862, 14.09], [1.276, 5.921, 14.07], [0.316, 1.542, 14.184], [-0.582, 8.568, 14.06], [-3.302, 6.587, 14.069], [-1.919, 1.872, 14.947], [-5.478, 6.899, 14.96], [-1.016, 6.291, 14.871], [1.658, 8.168, 14.893], [-2.807, 8.82, 14.944], [3.458, 5.673, 15.04], [0.782, 3.744, 14.943], [-0.11, 10.699, 15.037], [-3.692, 4.395, 14.991], [4.345, 4.403, 15.952], [-1.914, 7.551, 15.855], [7.009, 6.29, 15.954], [2.558, 6.923, 15.924], [1.665, 2.503, 15.942], [-0.12, 5.02, 15.859], [-2.801, 3.138, 15.912], [0.776, 9.433, 15.922], [-4.587, 5.652, 15.925], [-4.132, 7.849, 16.696], [4.785, 6.615, 16.71], [0.322, 7.228, 16.64], [-0.581, 2.834, 16.69], [-6.806, 5.971, 16.715], [-1.461, 9.74, 16.708], [2.104, 4.716, 16.702], [-2.342, 5.348, 16.665], [2.991, 9.115, 16.683], [7.013, 6.29, 18.527], [4.334, 4.399, 18.525], [1.66, 2.507, 18.526], [-2.802, 3.143, 18.52], [2.542, 6.915, 18.521], [-0.126, 5.029, 18.515], [-4.579, 5.652, 18.525], [0.765, 9.427, 18.522], [-1.906, 7.543, 18.516], [4.78, 6.604, 19.268], [2.102, 4.712, 19.268], [-0.573, 2.829, 19.272], [2.997, 9.118, 19.263], [0.318, 7.225, 19.267], [-2.35, 5.343, 19.271], [-6.817, 5.972, 19.263], [-1.463, 9.748, 19.265], [-4.138, 7.859, 19.266], [5.672, 5.342, 20.311], [2.996, 3.454, 20.308], [0.32, 1.568, 20.311], [3.888, 7.862, 20.312], [1.21, 5.97, 20.307], [-1.461, 4.086, 20.305], [-5.924, 4.713, 20.306], [-0.573, 8.487, 20.301], [-3.244, 6.605, 20.304], [3.432, 5.661, 21.057], [0.76, 3.771, 21.057], [-1.912, 1.887, 21.054], [1.658, 8.17, 21.049], [-1.012, 6.282, 21.062], [-3.689, 4.393, 21.05], [-0.127, 10.695, 21.053], [-2.801, 8.809, 21.05], [-5.475, 6.915, 21.054]]}}, {"contact_face": "(110)", "contact_strains_percent": [3.9, -0.3], "area_angstrom2": 45.5, "formula": "Al14As32B24Ga16Ta30", "electron_barrier_eV": 0.98, "hole_barrier_eV": 0.76, "interface_energy_J_per_m2": 1.81, "k_mesh": [6, 4, 1], "largest_force_eV_per_angstrom": 0.056, "relaxation_settled": true, "thickest_mixed_layer_angstrom": 0.0, "contact_atoms": 54, "contact_atoms_over_3.6_angstrom_from_the_semiconductors": 40, "structure_from_the_learned_potential": {"lattice_angstrom": [[0.0, 5.667, 0.0], [-8.029, 0.0, 0.0], [2.684, -0.982, 44.977]], "species": ["Ta", "Ta", "Ta", "B", "B", "B", "B", "B", "B", "Ta", "Ta", "Ta", "Ta", "Ta", "Ta", "As", "Ga", "As", "As", "Ga", "Al", "As", "Al", "As", "As", "As", "Ga", "Ga", "Al", "Al", "As", "As", "Ga", "As", "Ga", "As", "Al", "Al", "As", "As", "Ga", "As", "Ga", "As", "Al", "Al", "As", "As", "Ga", "As", "Ga", "As", "Al", "Al", "As", "As", "Ga", "As", "Ga", "As", "As", "As", "Al", "Al", "Ga", "Ga", "As", "As", "As", "Al", "As", "Al", "Ga", "As", "As", "Ga", "As", "Ta", "Ta", "Ta", "Ta", "Ta", "Ta", "B", "B", "B", "B", "B", "B", "Ta", "Ta", "Ta", "Ta", "Ta", "Ta", "B", "B", "B", "B", "B", "B", "Ta", "Ta", "Ta", "Ta", "Ta", "Ta", "B", "B", "B", "B", "B", "B", "Ta", "Ta", "Ta"], "cartesian_positions_angstrom": [[-6.16, 4.43, -19.004], [-0.812, 2.536, -19.0], [-3.479, 0.657, -18.984], [-7.479, 0.611, -18.134], [-2.097, 4.397, -18.117], [-4.794, 2.485, -18.096], [-0.192, 4.496, -17.759], [-5.528, 0.721, -17.735], [-2.872, 2.602, -17.707], [-4.137, 4.458, -16.903], [-6.862, 2.547, -16.877], [-1.462, 0.674, -16.859], [-6.831, 5.371, -16.086], [-1.464, 3.474, -16.049], [-4.167, 1.57, -15.976], [-5.494, 3.615, -14.814], [-3.177, 5.037, -14.389], [-6.29, 1.298, -14.173], [-2.14, 1.717, -14.159], [-0.625, 5.277, -14.102], [-6.051, 2.877, -12.151], [-3.98, 4.28, -12.073], [-2.035, 2.825, -11.929], [-0.055, 4.242, -11.965], [-6.013, 1.45, -10.101], [-2.003, 1.376, -9.994], [-4.02, 5.668, -10.046], [-8.001, 5.674, -9.993], [-6.017, 2.816, -8.043], [-2.013, 2.84, -8.018], [-4.026, 4.242, -8.041], [-8.018, 4.231, -8.015], [-4.015, 0.0, -6.022], [-6.022, 1.422, -6.022], [0.0, 0.0, -6.022], [-2.007, 1.422, -6.022], [-6.022, 2.833, -4.015], [-2.007, 2.833, -4.015], [-4.015, 4.245, -4.015], [0.0, 4.245, -4.015], [-4.015, 0.0, -2.007], [-6.022, 1.422, -2.007], [0.0, 0.0, -2.007], [-2.007, 1.422, -2.007], [-6.022, 2.833, 0.0], [-2.007, 2.833, 0.0], [-4.015, 4.245, 0.0], [0.0, 4.245, 0.0], [-4.015, 0.0, 2.007], [-6.022, 1.422, 2.007], [0.0, 0.0, 2.007], [-2.007, 1.422, 2.007], [-6.022, 2.833, 4.015], [-2.007, 2.833, 4.015], [-4.015, 4.245, 4.015], [0.0, 4.245, 4.015], [-4.015, 0.0, 6.022], [-6.022, 1.422, 6.022], [0.0, 0.0, 6.022], [-2.007, 1.422, 6.022], [-8.022, 4.227, 8.015], [-4.032, 4.239, 8.04], [-2.018, 2.838, 8.019], [-6.022, 2.813, 8.044], [-8.009, 5.67, 9.991], [-4.03, 5.667, 10.041], [-2.01, 1.371, 9.993], [-6.024, 1.448, 10.103], [-0.07, 4.241, 11.973], [-2.045, 2.815, 11.928], [-3.993, 4.267, 12.064], [-6.064, 2.874, 12.156], [-0.634, 5.286, 14.102], [-6.27, 1.282, 14.158], [-2.175, 1.709, 14.164], [-3.183, 5.0, 14.372], [-5.525, 3.615, 14.818], [-4.192, 1.568, 15.977], [-1.488, 3.495, 16.048], [-6.864, 5.388, 16.089], [-1.469, 0.645, 16.847], [-6.855, 2.513, 16.874], [-4.126, 4.405, 16.895], [-2.787, 2.459, 17.709], [-5.441, 0.566, 17.731], [-0.103, 4.335, 17.761], [-3.516, 0.695, 18.089], [-0.858, 2.563, 18.112], [-6.194, 4.448, 18.136], [-4.833, 2.522, 18.986], [-7.512, 0.636, 19.0], [-2.155, 4.416, 19.0], [-2.14, 1.558, 19.88], [-7.492, 3.445, 19.899], [-4.812, 5.338, 19.888], [-0.766, 5.284, 20.784], [-6.115, 1.505, 20.78], [-3.441, 3.391, 20.778], [-6.874, 5.409, 21.162], [-4.198, 1.633, 21.156], [-1.524, 3.52, 21.161], [-5.5, 3.471, 22.042], [-2.824, 5.362, 22.044], [-0.15, 1.583, 22.046], [-2.805, 2.5, 22.931], [-0.129, 4.389, 22.933], [-5.482, 0.612, 22.93], [-1.431, 0.559, 23.82], [-6.787, 2.448, 23.813], [-4.107, 4.338, 23.812], [-7.545, 0.687, 24.195], [-4.867, 2.576, 24.191], [-2.188, 4.466, 24.194], [-6.171, 4.417, 25.075], [-3.491, 0.638, 25.086], [-0.814, 2.524, 25.094]]}, "structure_relaxed_in_r2scan": {"lattice_angstrom": [[0.0, 5.667, 0.0], [-8.029, 0.0, 0.0], [2.668, -1.009, 45.03]], "species": ["Ta", "Ta", "Ta", "B", "B", "B", "B", "B", "B", "Ta", "Ta", "Ta", "Ta", "Ta", "Ta", "As", "Ga", "As", "As", "Ga", "Al", "As", "Al", "As", "As", "As", "Ga", "Ga", "Al", "Al", "As", "As", "Ga", "As", "Ga", "As", "Al", "Al", "As", "As", "Ga", "As", "Ga", "As", "Al", "Al", "As", "As", "Ga", "As", "Ga", "As", "Al", "Al", "As", "As", "Ga", "As", "Ga", "As", "As", "As", "Al", "Al", "Ga", "Ga", "As", "As", "As", "Al", "As", "Al", "Ga", "As", "As", "Ga", "As", "Ta", "Ta", "Ta", "Ta", "Ta", "Ta", "B", "B", "B", "B", "B", "B", "Ta", "Ta", "Ta", "Ta", "Ta", "Ta", "B", "B", "B", "B", "B", "B", "Ta", "Ta", "Ta", "Ta", "Ta", "Ta", "B", "B", "B", "B", "B", "B", "Ta", "Ta", "Ta"], "cartesian_positions_angstrom": [[-6.125, 4.462, -19.041], [-0.783, 2.568, -19.041], [-3.448, 0.69, -19.023], [-7.452, 0.632, -18.18], [-2.052, 4.433, -18.18], [-4.764, 2.515, -18.156], [-0.166, 4.543, -17.799], [-5.501, 0.757, -17.765], [-2.846, 2.64, -17.762], [-4.106, 4.484, -16.958], [-6.846, 2.586, -16.947], [-1.451, 0.732, -16.955], [-6.821, 5.424, -16.079], [-1.437, 3.529, -16.094], [-4.146, 1.63, -15.994], [-5.499, 3.643, -14.878], [-3.107, 5.021, -14.421], [-6.184, 1.308, -14.144], [-2.119, 1.753, -14.206], [-0.59, 5.233, -14.103], [-6.073, 2.836, -12.094], [-4.041, 4.274, -12.091], [-2.092, 2.822, -11.951], [-0.076, 4.208, -11.938], [-6.042, 1.421, -10.065], [-2.038, 1.368, -10.007], [-4.049, 5.649, -10.046], [-8.039, 5.661, -9.989], [-6.031, 2.821, -8.038], [-2.027, 2.831, -8.031], [-4.036, 4.239, -8.033], [-8.038, 4.231, -8.006], [-4.015, 0.0, -6.022], [-6.022, 1.422, -6.022], [0.0, 0.0, -6.022], [-2.007, 1.422, -6.022], [-6.022, 2.833, -4.015], [-2.007, 2.833, -4.015], [-4.015, 4.245, -4.015], [0.0, 4.245, -4.015], [-4.015, 0.0, -2.007], [-6.022, 1.422, -2.007], [0.0, 0.0, -2.007], [-2.007, 1.422, -2.007], [-6.022, 2.833, 0.0], [-2.007, 2.833, 0.0], [-4.015, 4.245, 0.0], [0.0, 4.245, 0.0], [-4.015, 0.0, 2.007], [-6.022, 1.422, 2.007], [0.0, 0.0, 2.007], [-2.007, 1.422, 2.007], [-6.022, 2.833, 4.015], [-2.007, 2.833, 4.015], [-4.015, 4.245, 4.015], [0.0, 4.245, 4.015], [-4.015, 0.0, 6.022], [-6.022, 1.422, 6.022], [0.0, 0.0, 6.022], [-2.007, 1.422, 6.022], [-8.042, 4.227, 8.002], [-4.041, 4.237, 8.033], [-2.033, 2.83, 8.028], [-6.036, 2.819, 8.034], [-8.045, 5.657, 9.98], [-4.059, 5.65, 10.041], [-2.045, 1.361, 10.0], [-6.051, 1.42, 10.059], [-0.094, 4.202, 11.928], [-2.108, 2.815, 11.942], [-4.056, 4.267, 12.085], [-6.086, 2.829, 12.092], [-0.603, 5.234, 14.091], [-6.149, 1.25, 14.099], [-2.151, 1.726, 14.19], [-3.138, 4.98, 14.413], [-5.55, 3.603, 14.861], [-4.174, 1.592, 15.964], [-1.44, 3.517, 16.061], [-6.857, 5.413, 16.074], [-1.445, 0.669, 16.932], [-6.843, 2.527, 16.936], [-4.119, 4.421, 16.928], [-2.765, 2.485, 17.739], [-5.422, 0.59, 17.75], [-0.075, 4.372, 17.782], [-3.507, 0.732, 18.116], [-0.852, 2.599, 18.161], [-6.195, 4.488, 18.166], [-4.822, 2.555, 19.005], [-7.503, 0.671, 19.018], [-2.139, 4.448, 19.018], [-2.136, 1.585, 19.914], [-7.484, 3.473, 19.936], [-4.796, 5.364, 19.913], [-0.748, 5.305, 20.798], [-6.096, 1.524, 20.793], [-3.424, 3.418, 20.789], [-6.866, 5.436, 21.184], [-4.194, 1.659, 21.181], [-1.52, 3.55, 21.185], [-5.487, 3.49, 22.044], [-2.81, 5.383, 22.046], [-0.137, 1.602, 22.046], [-2.794, 2.519, 22.955], [-0.119, 4.411, 22.961], [-5.468, 0.633, 22.96], [-1.42, 0.576, 23.829], [-6.77, 2.463, 23.824], [-4.088, 4.355, 23.819], [-7.537, 0.707, 24.212], [-4.865, 2.597, 24.212], [-2.185, 4.486, 24.214], [-6.156, 4.43, 25.073], [-3.483, 0.655, 25.088], [-0.807, 2.538, 25.097]]}}], "notes_on_the_results": {"notes": ["in cells 1 and 2 the two interfaces together are rich in the semiconductor's anions, as the search could choose among a face's endings and add atoms; a real contact with fewer to draw on could have another barrier", "the relaxation of cell 1 stopped before it had settled, so those values aren't a fully relaxed interface's", "the search could add or remove atoms at the chemical potentials given, as if from a reservoir, and the interface energy includes what that gained; had the two crystals been their only source, with pure elements left over or the alloy's proportions shifted, the same cells would give 2.57 J/m², or less if those elements reacted in turn"]}, "run_times": ["structure search with the learned potential PET-MAD, 6 runs (116 to 222 atoms): 469 to 1,454 s each on 16 vCPUs (AMD EPYC, Intel Xeon).", "r²SCAN relaxation in our DFT code, 2 runs (116 to 214 atoms): 145 to 1,847 s each on 16 vCPUs (AMD EPYC, Intel Xeon).", "r²SCAN single point in our DFT code (214 atoms): 583 s on 60 vCPUs (AMD EPYC).", "r²SCAN single point in our DFT code (116 atoms): 454 s on 16 vCPUs (Intel Xeon)."]}